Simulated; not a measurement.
{"formula": "V3As", "space_group": "Pm-3n", "property": "surface energy and work function", "of": {"face": "(1 0 0)", "termination": "half a plane of V, with V2As at 1.18 Å beneath it as cut"}, "method": {"name": "r²SCAN on a slab", "program": "dft", "known_error": "In our r²SCAN tests, work functions were 0.2 eV too low on average and up to 0.7 (37 faces of 16 crystals), and five elements' mean surface energies within 21% of measurement; compounds' are untested."}, "notes": ["The surface stress is rough: in our test on one face of a metal, it went from 0.8 to 1.9 N/m with the mesh and the thickness.", "The cut leaves half of one plane on each side, and a face that ends in a whole plane can have very different values.", "The cut breaks 40.7 V–V (2.35 to 2.88 Å) and 27.1 V–As (2.63 Å) bonds per nm², for the two new faces together.", "The slab is bare and stoichiometric. A learned potential (PET-OMat) chose its cut and starting positions, from which r²SCAN relaxed it. A reconstruction may have been missed, and no other thickness was tried."], "structure": {"cell": {"a": 4.704}, "sites": [["V", "6c", 0.25, 0, 0.5], ["As", "2a", 0, 0, 0]], "relaxed_in": "r²SCAN", "starting_structure": "a calculated one from the Materials Project", "slab": {"atoms": 48, "thickness_A": 14.1, "surface_cell": {"a": 6.65, "b": 6.65, "gamma": 90.0}}}, "values": {"surface_energy_J_per_m2": 2.52, "work_function_eV": 3.78, "tensile_surface_stress_averaged_over_directions_N_per_m": 2.7, "outer_atoms_move_out_from_slab_middle_A": {"V": -0.14}}, "ground_state": {"method": "r²SCAN", "program": "dft", "energy_above_hull_meV_per_atom": 0, "magnetic_order": "none"}, "notes_on_the_results": {"notes": ["Another cut of this face gives 2.55 J/m², as the mean of its two sides."]}, "run_times": {"this_property": ["The learned potential PET-OMat, first guess at the structure, which DFT may not use (8 atoms): 10 s on 4 vCPUs (AMD EPYC).", "The learned potential PET-OMat, screening and relaxations of candidate slabs, 3 runs (at most 112 atoms): from 38 s (1 face) to 2.5 min (8 faces) on 16 vCPUs, summing to 4.0 min.", "r²SCAN relaxation in a fixed cell, 5 runs (cell with vacuum): from 53 s (24 atoms, 64 k-points, 8 steps) to 2.0 min (64 atoms, 24 k-points, 5 steps) on 16 vCPUs (AMD EPYC), summing to 6.3 min.", "r²SCAN single point, 7 runs: from 11 s (16 atoms, 1,134 k-points) to 2.1 min (64 atoms, 60 k-points, cell with vacuum) on 16 vCPUs (AMD EPYC), summing to 6.5 min.", "r²SCAN single point, 3 runs (8 atoms): from 32 s (2,016 k-points) to 2.7 min (2,142 k-points) on 4 vCPUs (AMD EPYC), summing to 4.9 min.", "Together these used 4.8 vCPU-hours.", "These runs were for 5 cuts of its faces together."]}}